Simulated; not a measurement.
{"formula": "Sr2Cu2CoO2S2", "space_group": "I4/mmm", "property": "band gap", "method": {"name": "HSE06, without phonons or spin–orbit coupling", "program": "dft", "known_error": "In our tests on 44 magnetic insulators of 3d metals, HSE06 missed the measured gap, mostly an edge of absorption, by 0.7 eV on average, and was usually too wide."}, "notes": ["Whether the gap is direct is judged in the zone of the magnetic cell, which is twice as large as the crystal's primitive cell and folds its bands.", "Excitations within a partly filled d shell can absorb light far below this gap.", "The remaining notes are on the crystal's structure and ground state.", "r²SCAN can choose the wrong magnetic order, or give one to a crystal that really has none.", "r²SCAN puts the magnetic metals Cr, Fe and Co too low in energy beside many of their compounds, so this crystal's energy above the hull may be too high."], "caution": "The crystal's structure or ground state is in some doubt; see the notes after the results.", "values": {"band_gap_eV": 2.63, "gap_type": "direct", "least_direct_gap_eV": 2.63}, "structure": {"cell": {"a": 3.94, "c": 18.192}, "sites": [["Sr", "4e", 0, 0, 0.4076], ["Cu", "4d", 0, 0.5, 0.25], ["Co", "2a", 0, 0, 0], ["O", "4c", 0, 0.5, 0], ["S", "4e", 0, 0, 0.174]], "relaxed_in": "r²SCAN", "starting_structure": "a measured one from the Crystallography Open Database"}, "ground_state": {"method": "r²SCAN", "program": "dft", "energy_above_hull_meV_per_atom": 65, "band_gap_eV": 1.31, "magnetic_order": "antiferromagnetic"}, "notes_on_the_results": {"notes": ["The remaining notes are on the crystal's structure and ground state.", "A distortion to a lower symmetry strains the crystal by up to 0.9%, which is averaged out in the structure that is given."]}, "run_times": {"this_property": ["HSE06 single point with band energies, with its SCF unconverged (18 atoms, 36 k-points, bands at 3 k-points, spin-polarised): 58 s on 16 vCPUs (AMD EPYC).", "HSE06 single point with band energies (18 atoms, 36 k-points, bands at 3 k-points, spin-polarised): 3.8 min on 16 vCPUs (AMD EPYC).", "Together these used 76 vCPU-minutes."]}}